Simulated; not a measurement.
{"formula": "K2LiCuF6", "space_group": "Fm-3m", "property": "altermagnetism and spin splitting", "method": {"name": "r²SCAN", "program": "dft", "known_error": "Its classing of a given order agreed with a second analysis for all 137 antiferromagnets in our tests, so it is as sure as the calculated order and structure."}, "notes": ["These values belong to the calculated collinear order, which may well not be the real one, and another order would have others.", "The remaining notes are on the crystal's structure and ground state.", "r²SCAN can choose the wrong magnetic order, or give one to a crystal that really has none."], "caution": "The crystal's structure or ground state is in some doubt; see the notes after the results.", "values": {"is_altermagnet": false, "largest_spin_moment_within_a_sphere_μB": 1.22}, "structure": {"cell": {"a": 7.899}, "sites": [["K", "8c", 0.25, 0.25, 0.25], ["Li", "4a", 0, 0, 0], ["Cu", "4b", 0.5, 0.5, 0.5], ["F", "24e", 0.2599, 0, 0]], "relaxed_in": "r²SCAN", "starting_structure": "a calculated one from the Materials Project"}, "ground_state": {"method": "r²SCAN", "program": "dft", "energy_above_hull_meV_per_atom": 0, "magnetic_order": "antiferromagnetic"}, "notes_on_the_results": {"notes": ["In the calculated order, spins are opposed in 2/3 of the Cu–Cu pairs at 5.59 Å and in none at 7.90 Å. The real crystal's pattern can be another.", "It isn't an altermagnet, since a translation takes one spin's atoms to the other's, which makes the two spins' bands the same at every k-point. None of the orders that were searched is one.", "The remaining notes are on the crystal's structure and ground state.", "Without a U, the gap in r²SCAN of a compound with moments on an open d shell can be several times too narrow."]}}